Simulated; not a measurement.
{"material": "monolayer MoS₂ on RuAl(110)", "family": "contacts to monolayer semiconductors", "design": {"channel": "MoS2", "contact": "RuAl", "face": null}, "system": "monolayer MoS₂ on RuAl(110)", "channel": "MoS₂", "contact": "RuAl", "contact_structure": "B2", "contact_face": "(110)", "method": "One unstrained sheet on a slab of the contact, relaxed in r²SCAN+rVV10 by our DFT code, with 0.1 eV of Gaussian smearing, from a structure that the learned potential PET-MAD had chosen and relaxed. The free sheet's HSE06 band edges, with spin–orbit shifts from r²SCAN in VASP, are placed by the electrostatic potential at the sheet's innermost atoms. The values are the cells' weighted mean.", "check_against_measurements": {"summary": "Against published spectra of 18 monolayers on clean conductors (such as those of Bruix et al.), hole barriers were 0.20 eV off (root mean square, and 0.64 at worst), and the change from one channel to another 0.13 eV off, while three monolayer transistors' electron barriers (Xing et al. and Liu et al.) were 0.16 to 0.63 eV under the calculated ones. The change from one contact to another is much less sure: in those spectra it was 0.23 eV off, no better than predicting no change (0.20), and in devices, mostly of thicker flakes that were calculated as one sheet, it was 0.34 eV off against 0.42, a gain that rests on one laboratory's series, with only 5 of 14 large calculated changes measured at half their size or more. One more measured contact gave no result, as its relaxation didn't settle. A later comparison, with one spectrum each of MoSSe, WSSe, PtTe₂, phosphorene, arsenene and PbI₂ (such as that of Sakano et al.), was worse: their hole barriers were 0.38 eV off (0.73 for phosphorene), and a change of channel 0.41 eV, against 0.73 for predicting none. Beyond those, only the dichalcogenides of Mo and W, PtSe₂, InSe and GaSe were compared. The other properties, the metallic compounds and most of the other contacts weren't.", "properties": {"electron barrier": {"bar": "missed, with an error of 0.23 eV in a change of contact in spectra, against 0.20 for predicting no change, though it met the bar in devices and, over all the spectra, for a change of channel", "least_change_taken_as_resolved": "0.45 eV"}, "hole barrier": {"bar": "missed, with an error of 0.23 eV in a change of contact in spectra, against 0.20 for predicting no change, though it met the bar in devices and, over all the spectra, for a change of channel", "least_change_taken_as_resolved": "0.45 eV"}}, "failed": {"a barrier's change between two contacts, against spectra": "an error in a change of 0.23 eV, against a bar of 0.40 and 0.20 for predicting no change, though it beat that against devices"}}, "limits": "This is an ideal, clean and static contact to an undoped sheet, unlike a metal that is evaporated straight onto one. The free sheet's edges are moved rigidly, which leaves out the contact's screening of the gap and the mixing of their states. Barriers read from transistors can be far lower. Only pure Fe, Co and Ni have spin, and no charge density wave is looked for, though a contact's free top layer can relax into one. The sheet can shift one thin slab's work function by up to about 0.3 eV.", "caution": "Some of these results are doubtful; see the notes after them.", "definitions": "The electron barrier is the sheet's conduction edge less the Fermi level, and the hole barrier the Fermi level less its valence edge. The spacing is between the two facing planes of atoms. The work of separation parts the two without letting either relax.", "free_sheet": {"structure": "2H", "lattice_A": [3.172, 3.172], "ionisation_energy_eV": 6.305, "electron_affinity_eV": 4.228}, "values": {"electron_barrier_eV": 0.805, "hole_barrier_eV": 1.273, "work_function_of_slab_underside_eV": 4.859, "vacuum_level_change_on_adding_sheet_eV": 0.093, "rigid_work_of_separation_J_per_m2": 1.636, "spacing_between_outer_planes_A": 2.273}, "cells": [{"contact_thickness": "5 planes", "contact_strains": [-0.003, -0.0231], "area_A2": 122.01, "weight": 0.5, "values": {"electron_barrier_eV": 0.826, "hole_barrier_eV": 1.251, "work_function_of_slab_underside_eV": 4.865, "vacuum_level_change_on_adding_sheet_eV": 0.105, "rigid_work_of_separation_J_per_m2": 1.672, "spacing_between_outer_planes_A": 2.264}, "largest_force_eV_per_A": 0.025, "structure_from_learned_potential": {"cell_A": [[-1.586, 8.242, 0.0], [-14.275, -2.747, 0.0], [0.0, 0.0, 28.088]], "symbols": ["Mo", "S", "S", "Mo", "S", "S", "Mo", "S", "S", "Mo", "S", "S", "Mo", "S", "S", "Mo", "S", "S", "Mo", "S", "S", "Mo", "S", "S", "Mo", "S", "S", "Mo", "S", "S", "Mo", "S", "S", "Mo", "S", "S", "Mo", "S", "S", "Mo", "S", "S", "Ru", "Ru", "Ru", "Ru", "Ru", "Ru", "Ru", "Ru", "Ru", "Ru", "Al", "Al", "Al", "Al", "Al", "Al", "Al", "Al", "Al", "Al", "Ru", "Ru", "Ru", "Ru", "Ru", "Ru", "Ru", "Ru", "Ru", "Ru", "Al", "Al", "Al", "Al", "Al", "Al", "Al", "Al", "Al", "Al", "Ru", "Ru", "Ru", "Ru", "Ru", "Ru", "Ru", "Ru", "Ru", "Ru", "Al", "Al", "Al", "Al", "Al", "Al", "Al", "Al", "Al", "Al", "Ru", "Ru", "Ru", "Ru", "Ru", "Ru", "Ru", "Ru", "Ru", "Ru", "Al", "Al", "Al", "Al", "Al", "Al", "Al", "Al", "Al", "Al", "Ru", "Ru", "Ru", "Ru", "Ru", "Ru", "Ru", "Ru", "Ru", "Ru", "Al", "Al", "Al", "Al", "Al", "Al", "Al", "Al", "Al", "Al"], "positions_A": [[-19.409, 0.851, 19.528], [-19.37, 2.72, 21.088], [-19.432, 2.675, 18.014], [-20.989, 3.615, 19.544], [-20.987, 5.482, 21.03], [-21.072, 5.363, 17.854], [-16.252, 0.889, 19.434], [-16.159, 2.748, 20.963], [-16.24, 2.688, 17.859], [-17.818, 3.631, 19.461], [-17.802, 5.506, 20.921], [-17.967, 5.391, 17.758], [-19.456, 6.381, 19.401], [-19.37, 8.178, 21.02], [-19.458, 8.29, 17.833], [-13.077, 0.881, 19.353], [-13.029, 2.712, 20.888], [-12.948, 2.677, 17.752], [-14.604, 3.626, 19.311], [-14.66, 5.478, 20.8], [-14.711, 5.414, 17.607], [-16.287, 6.388, 19.278], [-16.217, 8.168, 20.911], [-16.308, 8.322, 17.758], [-9.874, 0.849, 19.404], [-9.925, 2.665, 20.971], [-9.748, 2.669, 17.799], [-11.417, 3.622, 19.336], [-11.542, 5.442, 20.894], [-11.383, 5.461, 17.635], [-13.056, 6.342, 19.262], [-13.089, 8.134, 20.88], [-13.057, 8.258, 17.761], [-6.722, 0.863, 19.454], [-6.719, 2.657, 21.067], [-6.666, 2.732, 17.85], [-8.27, 3.571, 19.494], [-8.34, 5.433, 21.067], [-8.254, 5.416, 17.979], [-9.893, 6.347, 19.45], [-9.911, 8.178, 21.004], [-9.882, 8.146, 17.861], [-0.812, 4.046, 15.642], [0.109, -0.007, 15.537], [-3.652, 3.48, 15.599], [-2.731, -0.513, 15.57], [-6.538, 2.986, 15.603], [-5.658, -1.036, 15.623], [-9.423, 2.516, 15.578], [-8.615, -1.609, 15.674], [-12.287, 1.941, 15.612], [-11.406, -2.191, 15.907], [-14.033, 3.693, 15.352], [-13.246, -0.41, 15.348], [-2.618, 5.882, 15.404], [-1.82, 1.77, 15.362], [-5.456, 5.344, 15.455], [-4.68, 1.233, 15.394], [-8.309, 4.812, 15.435], [-7.549, 0.714, 15.406], [-11.176, 4.244, 15.369], [-10.388, 0.187, 15.373], [-1.19, 6.181, 13.37], [-0.396, 2.06, 13.37], [-4.045, 5.632, 13.37], [-3.252, 1.511, 13.37], [-6.9, 5.082, 13.37], [-6.107, 0.962, 13.37], [-9.755, 4.533, 13.37], [-8.962, 0.412, 13.37], [-12.61, 3.984, 13.37], [-11.817, -0.137, 13.37], [-12.848, -2.473, 13.401], [-13.641, 1.648, 13.401], [-1.428, -0.275, 13.401], [-2.221, 3.846, 13.401], [-4.283, -0.824, 13.401], [-5.076, 3.297, 13.401], [-7.138, -1.374, 13.401], [-7.931, 2.747, 13.401], [-9.993, -1.923, 13.401], [-10.786, 2.198, 13.401], [0.0, 0.0, 11.249], [-0.793, 4.121, 11.249], [-2.855, -0.55, 11.249], [-3.648, 3.572, 11.249], [-5.71, -1.099, 11.249], [-6.503, 3.022, 11.249], [-8.565, -1.648, 11.249], [-9.358, 2.473, 11.249], [-11.42, -2.198, 11.249], [-12.213, 1.923, 11.249], [-13.244, -0.412, 11.244], [-14.037, 3.709, 11.244], [-1.824, 1.786, 11.244], [-2.617, 5.907, 11.244], [-4.679, 1.236, 11.244], [-5.472, 5.357, 11.244], [-7.534, 0.687, 11.244], [-8.327, 4.808, 11.244], [-10.389, 0.137, 11.244], [-11.182, 4.258, 11.244], [-0.396, 2.06, 9.129], [-1.19, 6.181, 9.129], [-3.252, 1.511, 9.129], [-4.045, 5.632, 9.129], [-6.107, 0.962, 9.129], [-6.9, 5.082, 9.129], [-8.962, 0.412, 9.129], [-9.755, 4.533, 9.129], [-11.817, -0.137, 9.129], [-12.61, 3.984, 9.129], [-13.641, 1.648, 9.113], [-12.848, -2.473, 9.113], [-2.221, 3.846, 9.113], [-1.428, -0.275, 9.113], [-5.076, 3.297, 9.113], [-4.283, -0.824, 9.113], [-7.931, 2.747, 9.113], [-7.138, -1.374, 9.113], [-10.786, 2.198, 9.113], [-9.993, -1.923, 9.113], [-0.793, 4.121, 7.0], [0.0, 0.0, 7.0], [-3.648, 3.572, 7.0], [-2.855, -0.55, 7.0], [-6.503, 3.022, 7.0], [-5.71, -1.099, 7.0], [-9.358, 2.473, 7.0], [-8.565, -1.648, 7.0], [-12.213, 1.923, 7.0], [-11.42, -2.198, 7.0], [-14.037, 3.709, 7.016], [-13.244, -0.412, 7.016], [-2.617, 5.907, 7.016], [-1.824, 1.786, 7.016], [-5.472, 5.357, 7.016], [-4.679, 1.236, 7.016], [-8.327, 4.808, 7.016], [-7.534, 0.687, 7.016], [-11.182, 4.258, 7.016], [-10.389, 0.137, 7.016]]}, "structure_after_dft": {"cell_A": [[-1.586, 8.242, 0.0], [-14.275, -2.747, 0.0], [0.0, 0.0, 28.088]], "symbols": ["Mo", "S", "S", "Mo", "S", "S", "Mo", "S", "S", "Mo", "S", "S", "Mo", "S", "S", "Mo", "S", "S", "Mo", "S", "S", "Mo", "S", "S", "Mo", "S", "S", "Mo", "S", "S", "Mo", "S", "S", "Mo", "S", "S", "Mo", "S", "S", "Mo", "S", "S", "Ru", "Ru", "Ru", "Ru", "Ru", "Ru", "Ru", "Ru", "Ru", "Ru", "Al", "Al", "Al", "Al", "Al", "Al", "Al", "Al", "Al", "Al", "Ru", "Ru", "Ru", "Ru", "Ru", "Ru", "Ru", "Ru", "Ru", "Ru", "Al", "Al", "Al", "Al", "Al", "Al", "Al", "Al", "Al", "Al", "Ru", "Ru", "Ru", "Ru", "Ru", "Ru", "Ru", "Ru", "Ru", "Ru", "Al", "Al", "Al", "Al", "Al", "Al", "Al", "Al", "Al", "Al", "Ru", "Ru", "Ru", "Ru", "Ru", "Ru", "Ru", "Ru", "Ru", "Ru", "Al", "Al", "Al", "Al", "Al", "Al", "Al", "Al", "Al", "Al", "Ru", "Ru", "Ru", "Ru", "Ru", "Ru", "Ru", "Ru", "Ru", "Ru", "Al", "Al", "Al", "Al", "Al", "Al", "Al", "Al", "Al", "Al"], "positions_A": [[-19.281, 0.759, 19.499], [-19.206, 2.624, 21.027], [-19.326, 2.545, 17.954], [-20.868, 3.48, 19.507], [-20.85, 5.366, 20.96], [-21.01, 5.225, 17.801], [-16.117, 0.756, 19.368], [-16.039, 2.611, 20.865], [-16.062, 2.518, 17.723], [-17.682, 3.487, 19.353], [-17.679, 5.37, 20.79], [-17.871, 5.264, 17.655], [-19.347, 6.255, 19.309], [-19.232, 8.043, 20.945], [-19.366, 8.195, 17.798], [-12.927, 0.75, 19.34], [-12.92, 2.591, 20.853], [-12.786, 2.543, 17.727], [-14.47, 3.476, 19.245], [-14.57, 5.341, 20.72], [-14.522, 5.276, 17.566], [-16.162, 6.248, 19.151], [-16.099, 8.005, 20.828], [-16.147, 8.221, 17.7], [-9.762, 0.736, 19.422], [-9.812, 2.558, 20.977], [-9.642, 2.568, 17.82], [-11.296, 3.507, 19.331], [-11.416, 5.328, 20.879], [-11.249, 5.38, 17.656], [-12.928, 6.239, 19.252], [-12.968, 8.01, 20.891], [-12.898, 8.133, 17.792], [-6.611, 0.744, 19.425], [-6.574, 2.544, 21.039], [-6.576, 2.64, 17.863], [-8.155, 3.474, 19.514], [-8.185, 5.324, 21.076], [-8.141, 5.264, 17.987], [-9.736, 6.225, 19.46], [-9.776, 8.069, 20.993], [-9.78, 8.022, 17.86], [-0.815, 4.049, 15.693], [0.044, -0.022, 15.676], [-3.644, 3.485, 15.596], [-2.726, -0.535, 15.529], [-6.527, 2.981, 15.609], [-5.621, -1.026, 15.604], [-9.405, 2.486, 15.589], [-8.6, -1.61, 15.753], [-12.28, 1.956, 15.565], [-11.407, -2.245, 15.949], [-14.04, 3.687, 15.334], [-13.234, -0.424, 15.327], [-2.622, 5.853, 15.357], [-1.844, 1.787, 15.329], [-5.453, 5.331, 15.436], [-4.678, 1.241, 15.372], [-8.309, 4.826, 15.442], [-7.54, 0.705, 15.392], [-11.165, 4.23, 15.362], [-10.389, 0.176, 15.379], [-1.19, 6.181, 13.36], [-0.396, 2.06, 13.36], [-4.045, 5.632, 13.36], [-3.252, 1.511, 13.36], [-6.9, 5.082, 13.36], [-6.107, 0.962, 13.36], [-9.755, 4.533, 13.36], [-8.962, 0.412, 13.36], [-12.61, 3.984, 13.36], [-11.817, -0.137, 13.36], [-12.848, -2.473, 13.416], [-13.641, 1.648, 13.416], [-1.428, -0.275, 13.416], [-2.221, 3.846, 13.416], [-4.283, -0.824, 13.416], [-5.076, 3.297, 13.416], [-7.138, -1.374, 13.416], [-7.931, 2.747, 13.416], [-9.993, -1.923, 13.416], [-10.786, 2.198, 13.416], [0.0, 0.0, 11.273], [-0.793, 4.121, 11.273], [-2.855, -0.55, 11.273], [-3.648, 3.572, 11.273], [-5.71, -1.099, 11.273], [-6.503, 3.022, 11.273], [-8.565, -1.648, 11.273], [-9.358, 2.473, 11.273], [-11.42, -2.198, 11.273], [-12.213, 1.923, 11.273], [-13.244, -0.412, 11.242], [-14.037, 3.709, 11.242], [-1.824, 1.786, 11.242], [-2.617, 5.907, 11.242], [-4.679, 1.236, 11.242], [-5.472, 5.357, 11.242], [-7.534, 0.687, 11.242], [-8.327, 4.808, 11.242], [-10.389, 0.137, 11.242], [-11.182, 4.258, 11.242], [-0.396, 2.06, 9.138], [-1.19, 6.181, 9.138], [-3.252, 1.511, 9.138], [-4.045, 5.632, 9.138], [-6.107, 0.962, 9.138], [-6.9, 5.082, 9.138], [-8.962, 0.412, 9.138], [-9.755, 4.533, 9.138], [-11.817, -0.137, 9.138], [-12.61, 3.984, 9.138], [-13.641, 1.648, 9.156], [-12.848, -2.473, 9.156], [-2.221, 3.846, 9.156], [-1.428, -0.275, 9.156], [-5.076, 3.297, 9.156], [-4.283, -0.824, 9.156], [-7.931, 2.747, 9.156], [-7.138, -1.374, 9.156], [-10.786, 2.198, 9.156], [-9.993, -1.923, 9.156], [-0.793, 4.121, 7.024], [0.0, 0.0, 7.024], [-3.648, 3.572, 7.024], [-2.855, -0.55, 7.024], [-6.503, 3.022, 7.024], [-5.71, -1.099, 7.024], [-9.358, 2.473, 7.024], [-8.565, -1.648, 7.024], [-12.213, 1.923, 7.024], [-11.42, -2.198, 7.024], [-14.037, 3.709, 7.028], [-13.244, -0.412, 7.028], [-2.617, 5.907, 7.028], [-1.824, 1.786, 7.028], [-5.472, 5.357, 7.028], [-4.679, 1.236, 7.028], [-8.327, 4.808, 7.028], [-7.534, 0.687, 7.028], [-11.182, 4.258, 7.028], [-10.389, 0.137, 7.028]]}}, {"contact_thickness": "6 planes", "contact_strains": [-0.003, -0.0231], "area_A2": 122.01, "weight": 0.5, "values": {"electron_barrier_eV": 0.784, "hole_barrier_eV": 1.294, "work_function_of_slab_underside_eV": 4.854, "vacuum_level_change_on_adding_sheet_eV": 0.08, "rigid_work_of_separation_J_per_m2": 1.6, "spacing_between_outer_planes_A": 2.281}, "largest_force_eV_per_A": 0.036, "structure_from_learned_potential": {"cell_A": [[-1.586, 8.242, 0.0], [-14.275, -2.747, 0.0], [0.0, 0.0, 30.222]], "symbols": ["Mo", "S", "S", "Mo", "S", "S", "Mo", "S", "S", "Mo", "S", "S", "Mo", "S", "S", "Mo", "S", "S", "Mo", "S", "S", "Mo", "S", "S", "Mo", "S", "S", "Mo", "S", "S", "Mo", "S", "S", "Mo", "S", "S", "Mo", "S", "S", "Mo", "S", "S", "Ru", "Ru", "Ru", "Ru", "Ru", "Ru", "Ru", "Ru", "Ru", "Ru", "Al", "Al", "Al", "Al", "Al", "Al", "Al", "Al", "Al", "Al", "Ru", "Ru", "Ru", "Ru", "Ru", "Ru", "Ru", "Ru", "Ru", "Ru", "Al", "Al", "Al", "Al", "Al", "Al", "Al", "Al", "Al", "Al", "Ru", "Ru", "Ru", "Ru", "Ru", "Ru", "Ru", "Ru", "Ru", "Ru", "Al", "Al", "Al", "Al", "Al", "Al", "Al", "Al", "Al", "Al", "Ru", "Ru", "Ru", "Ru", "Ru", "Ru", "Ru", "Ru", "Ru", "Ru", "Al", "Al", "Al", "Al", "Al", "Al", "Al", "Al", "Al", "Al", "Ru", "Ru", "Ru", "Ru", "Ru", "Ru", "Ru", "Ru", "Ru", "Ru", "Al", "Al", "Al", "Al", "Al", "Al", "Al", "Al", "Al", "Al", "Ru", "Ru", "Ru", "Ru", "Ru", "Ru", "Ru", "Ru", "Ru", "Ru", "Al", "Al", "Al", "Al", "Al", "Al", "Al", "Al", "Al", "Al"], "positions_A": [[-19.232, 3.323, 21.538], [-19.282, 5.14, 23.105], [-19.106, 5.143, 19.934], [-20.775, 6.096, 21.471], [-20.901, 7.916, 23.028], [-20.742, 7.935, 19.77], [-16.08, 3.337, 21.589], [-16.077, 5.132, 23.2], [-16.024, 5.206, 19.984], [-17.629, 6.046, 21.628], [-17.698, 7.908, 23.201], [-17.611, 7.892, 20.113], [-19.251, 8.821, 21.585], [-19.269, 10.653, 23.138], [-19.24, 10.62, 19.996], [-12.951, 3.361, 21.535], [-12.867, 5.158, 23.154], [-12.955, 5.27, 19.967], [-14.491, 6.073, 21.661], [-14.452, 7.942, 23.222], [-14.514, 7.897, 20.147], [-16.072, 8.837, 21.678], [-16.069, 10.704, 23.164], [-16.154, 10.585, 19.989], [-9.783, 3.367, 21.412], [-9.713, 5.147, 23.044], [-9.804, 5.301, 19.892], [-11.334, 6.11, 21.567], [-11.242, 7.968, 23.096], [-11.322, 7.909, 19.992], [-12.9, 8.852, 21.594], [-12.884, 10.727, 23.054], [-13.049, 10.613, 19.892], [-6.552, 3.322, 21.395], [-6.585, 5.114, 23.014], [-6.553, 5.238, 19.894], [-8.159, 6.102, 21.487], [-8.112, 7.932, 23.022], [-8.031, 7.898, 19.887], [-9.688, 8.847, 21.444], [-9.743, 10.699, 22.934], [-9.792, 10.635, 19.741], [-0.742, 4.183, 17.757], [-0.035, -0.035, 17.736], [-3.698, 3.612, 17.807], [-2.92, -0.506, 17.712], [-6.489, 3.029, 18.038], [-5.783, -1.081, 17.746], [-9.251, 2.466, 17.672], [-8.584, -1.722, 17.776], [-12.09, 1.96, 17.704], [-11.425, -2.289, 17.733], [-14.038, 3.706, 17.524], [-13.228, -0.425, 17.586], [-2.632, 5.934, 17.537], [-1.806, 1.79, 17.565], [-5.47, 5.406, 17.504], [-4.673, 1.222, 17.5], [-8.329, 4.81, 17.479], [-7.53, 0.671, 17.483], [-11.179, 4.243, 17.492], [-10.391, 0.114, 17.535], [-1.19, 6.181, 15.502], [-0.396, 2.06, 15.502], [-4.045, 5.632, 15.502], [-3.252, 1.511, 15.502], [-6.9, 5.082, 15.502], [-6.107, 0.962, 15.502], [-9.755, 4.533, 15.502], [-8.962, 0.412, 15.502], [-12.61, 3.984, 15.502], [-11.817, -0.137, 15.502], [-12.848, -2.473, 15.54], [-13.641, 1.648, 15.54], [-1.428, -0.275, 15.54], [-2.221, 3.846, 15.54], [-4.283, -0.824, 15.54], [-5.076, 3.297, 15.54], [-7.138, -1.374, 15.54], [-7.931, 2.747, 15.54], [-9.993, -1.923, 15.54], [-10.786, 2.198, 15.54], [0.0, 0.0, 13.397], [-0.793, 4.121, 13.397], [-2.855, -0.55, 13.397], [-3.648, 3.572, 13.397], [-5.71, -1.099, 13.397], [-6.503, 3.022, 13.397], [-8.565, -1.648, 13.397], [-9.358, 2.473, 13.397], [-11.42, -2.198, 13.397], [-12.213, 1.923, 13.397], [-13.244, -0.412, 13.366], [-14.037, 3.709, 13.366], [-1.824, 1.786, 13.366], [-2.617, 5.907, 13.366], [-4.679, 1.236, 13.366], [-5.472, 5.357, 13.366], [-7.534, 0.687, 13.366], [-8.327, 4.808, 13.366], [-10.389, 0.137, 13.366], [-11.182, 4.258, 13.366], [-0.396, 2.06, 11.237], [-1.19, 6.181, 11.237], [-3.252, 1.511, 11.237], [-4.045, 5.632, 11.237], [-6.107, 0.962, 11.237], [-6.9, 5.082, 11.237], [-8.962, 0.412, 11.237], [-9.755, 4.533, 11.237], [-11.817, -0.137, 11.237], [-12.61, 3.984, 11.237], [-13.641, 1.648, 11.271], [-12.848, -2.473, 11.271], [-2.221, 3.846, 11.271], [-1.428, -0.275, 11.271], [-5.076, 3.297, 11.271], [-4.283, -0.824, 11.271], [-7.931, 2.747, 11.271], [-7.138, -1.374, 11.271], [-10.786, 2.198, 11.271], [-9.993, -1.923, 11.271], [-0.793, 4.121, 9.141], [0.0, 0.0, 9.141], [-3.648, 3.572, 9.141], [-2.855, -0.55, 9.141], [-6.503, 3.022, 9.141], [-5.71, -1.099, 9.141], [-9.358, 2.473, 9.141], [-8.565, -1.648, 9.141], [-12.213, 1.923, 9.141], [-11.42, -2.198, 9.141], [-14.037, 3.709, 9.105], [-13.244, -0.412, 9.105], [-2.617, 5.907, 9.105], [-1.824, 1.786, 9.105], [-5.472, 5.357, 9.105], [-4.679, 1.236, 9.105], [-8.327, 4.808, 9.105], [-7.534, 0.687, 9.105], [-11.182, 4.258, 9.105], [-10.389, 0.137, 9.105], [-1.19, 6.181, 7.0], [-0.396, 2.06, 7.0], [-4.045, 5.632, 7.0], [-3.252, 1.511, 7.0], [-6.9, 5.082, 7.0], [-6.107, 0.962, 7.0], [-9.755, 4.533, 7.0], [-8.962, 0.412, 7.0], [-12.61, 3.984, 7.0], [-11.817, -0.137, 7.0], [-12.848, -2.473, 7.026], [-13.641, 1.648, 7.026], [-1.428, -0.275, 7.026], [-2.221, 3.846, 7.026], [-4.283, -0.824, 7.026], [-5.076, 3.297, 7.026], [-7.138, -1.374, 7.026], [-7.931, 2.747, 7.026], [-9.993, -1.923, 7.026], [-10.786, 2.198, 7.026]]}, "structure_after_dft": {"cell_A": [[-1.586, 8.242, 0.0], [-14.275, -2.747, 0.0], [0.0, 0.0, 30.222]], "symbols": ["Mo", "S", "S", "Mo", "S", "S", "Mo", "S", "S", "Mo", "S", "S", "Mo", "S", "S", "Mo", "S", "S", "Mo", "S", "S", "Mo", "S", "S", "Mo", "S", "S", "Mo", "S", "S", "Mo", "S", "S", "Mo", "S", "S", "Mo", "S", "S", "Mo", "S", "S", "Ru", "Ru", "Ru", "Ru", "Ru", "Ru", "Ru", "Ru", "Ru", "Ru", "Al", "Al", "Al", "Al", "Al", "Al", "Al", "Al", "Al", "Al", "Ru", "Ru", "Ru", "Ru", "Ru", "Ru", "Ru", "Ru", "Ru", "Ru", "Al", "Al", "Al", "Al", "Al", "Al", "Al", "Al", "Al", "Al", "Ru", "Ru", "Ru", "Ru", "Ru", "Ru", "Ru", "Ru", "Ru", "Ru", "Al", "Al", "Al", "Al", "Al", "Al", "Al", "Al", "Al", "Al", "Ru", "Ru", "Ru", "Ru", "Ru", "Ru", "Ru", "Ru", "Ru", "Ru", "Al", "Al", "Al", "Al", "Al", "Al", "Al", "Al", "Al", "Al", "Ru", "Ru", "Ru", "Ru", "Ru", "Ru", "Ru", "Ru", "Ru", "Ru", "Al", "Al", "Al", "Al", "Al", "Al", "Al", "Al", "Al", "Al", "Ru", "Ru", "Ru", "Ru", "Ru", "Ru", "Ru", "Ru", "Ru", "Ru", "Al", "Al", "Al", "Al", "Al", "Al", "Al", "Al", "Al", "Al"], "positions_A": [[-19.205, 3.299, 21.54], [-19.254, 5.121, 23.09], [-19.07, 5.123, 19.936], [-20.742, 6.067, 21.445], [-20.866, 7.89, 22.986], [-20.682, 7.927, 19.769], [-16.05, 3.305, 21.568], [-16.028, 5.108, 23.175], [-15.996, 5.192, 19.998], [-17.593, 6.039, 21.632], [-17.641, 7.881, 23.204], [-17.57, 7.835, 20.108], [-19.178, 8.785, 21.579], [-19.228, 10.626, 23.119], [-19.208, 10.589, 19.994], [-12.93, 3.332, 21.475], [-12.82, 5.124, 23.107], [-12.932, 5.267, 19.949], [-14.448, 6.073, 21.649], [-14.393, 7.931, 23.195], [-14.487, 7.861, 20.114], [-16.035, 8.791, 21.656], [-16.028, 10.675, 23.116], [-16.161, 10.537, 19.953], [-9.753, 3.334, 21.321], [-9.676, 5.098, 22.988], [-9.758, 5.299, 19.859], [-11.29, 6.085, 21.535], [-11.204, 7.946, 23.036], [-11.283, 7.864, 19.925], [-12.868, 8.815, 21.538], [-12.851, 10.703, 22.969], [-13.052, 10.584, 19.835], [-6.521, 3.308, 21.359], [-6.547, 5.076, 23.004], [-6.49, 5.216, 19.902], [-8.104, 6.066, 21.471], [-8.084, 7.909, 22.98], [-7.97, 7.854, 19.85], [-9.648, 8.803, 21.389], [-9.726, 10.667, 22.861], [-9.727, 10.593, 19.694], [-0.725, 4.2, 17.746], [-0.034, -0.029, 17.735], [-3.689, 3.616, 17.854], [-2.921, -0.52, 17.708], [-6.492, 2.982, 18.089], [-5.781, -1.066, 17.705], [-9.284, 2.455, 17.712], [-8.566, -1.746, 17.767], [-12.074, 1.94, 17.672], [-11.429, -2.275, 17.729], [-14.03, 3.714, 17.507], [-13.227, -0.424, 17.577], [-2.628, 5.94, 17.524], [-1.811, 1.807, 17.567], [-5.472, 5.394, 17.496], [-4.671, 1.224, 17.49], [-8.32, 4.794, 17.453], [-7.537, 0.668, 17.464], [-11.203, 4.254, 17.471], [-10.385, 0.075, 17.51], [-1.19, 6.181, 15.494], [-0.396, 2.06, 15.494], [-4.045, 5.632, 15.494], [-3.252, 1.511, 15.494], [-6.9, 5.082, 15.494], [-6.107, 0.962, 15.494], [-9.755, 4.533, 15.494], [-8.962, 0.412, 15.494], [-12.61, 3.984, 15.494], [-11.817, -0.137, 15.494], [-12.848, -2.473, 15.538], [-13.641, 1.648, 15.538], [-1.428, -0.275, 15.538], [-2.221, 3.846, 15.538], [-4.283, -0.824, 15.538], [-5.076, 3.297, 15.538], [-7.138, -1.374, 15.538], [-7.931, 2.747, 15.538], [-9.993, -1.923, 15.538], [-10.786, 2.198, 15.538], [0.0, 0.0, 13.4], [-0.793, 4.121, 13.4], [-2.855, -0.55, 13.4], [-3.648, 3.572, 13.4], [-5.71, -1.099, 13.4], [-6.503, 3.022, 13.4], [-8.565, -1.648, 13.4], [-9.358, 2.473, 13.4], [-11.42, -2.198, 13.4], [-12.213, 1.923, 13.4], [-13.244, -0.412, 13.375], [-14.037, 3.709, 13.375], [-1.824, 1.786, 13.375], [-2.617, 5.907, 13.375], [-4.679, 1.236, 13.375], [-5.472, 5.357, 13.375], [-7.534, 0.687, 13.375], [-8.327, 4.808, 13.375], [-10.389, 0.137, 13.375], [-11.182, 4.258, 13.375], [-0.396, 2.06, 11.254], [-1.19, 6.181, 11.254], [-3.252, 1.511, 11.254], [-4.045, 5.632, 11.254], [-6.107, 0.962, 11.254], [-6.9, 5.082, 11.254], [-8.962, 0.412, 11.254], [-9.755, 4.533, 11.254], [-11.817, -0.137, 11.254], [-12.61, 3.984, 11.254], [-13.641, 1.648, 11.271], [-12.848, -2.473, 11.271], [-2.221, 3.846, 11.271], [-1.428, -0.275, 11.271], [-5.076, 3.297, 11.271], [-4.283, -0.824, 11.271], [-7.931, 2.747, 11.271], [-7.138, -1.374, 11.271], [-10.786, 2.198, 11.271], [-9.993, -1.923, 11.271], [-0.793, 4.121, 9.15], [0.0, 0.0, 9.15], [-3.648, 3.572, 9.15], [-2.855, -0.55, 9.15], [-6.503, 3.022, 9.15], [-5.71, -1.099, 9.15], [-9.358, 2.473, 9.15], [-8.565, -1.648, 9.15], [-12.213, 1.923, 9.15], [-11.42, -2.198, 9.15], [-14.037, 3.709, 9.139], [-13.244, -0.412, 9.139], [-2.617, 5.907, 9.139], [-1.824, 1.786, 9.139], [-5.472, 5.357, 9.139], [-4.679, 1.236, 9.139], [-8.327, 4.808, 9.139], [-7.534, 0.687, 9.139], [-11.182, 4.258, 9.139], [-10.389, 0.137, 9.139], [-1.19, 6.181, 7.02], [-0.396, 2.06, 7.02], [-4.045, 5.632, 7.02], [-3.252, 1.511, 7.02], [-6.9, 5.082, 7.02], [-6.107, 0.962, 7.02], [-9.755, 4.533, 7.02], [-8.962, 0.412, 7.02], [-12.61, 3.984, 7.02], [-11.817, -0.137, 7.02], [-12.848, -2.473, 7.039], [-13.641, 1.648, 7.039], [-1.428, -0.275, 7.039], [-2.221, 3.846, 7.039], [-4.283, -0.824, 7.039], [-5.076, 3.297, 7.039], [-7.138, -1.374, 7.039], [-7.931, 2.747, 7.039], [-9.993, -1.923, 7.039], [-10.786, 2.198, 7.039]]}}], "notes_on_the_results": {"notes": ["the sheet is chemically bound, by over 1 J/m², so mixed states may lie in its gap, and the barriers only say where the free sheet's edges would lie"]}, "run_times": ["starting structure from the learned potential PET-MAD, 2 runs (142 to 162 atoms): 111 to 131 s each on 16 vCPUs (AMD EPYC).", "r²SCAN+rVV10 relaxation in our DFT code, 2 runs (142 to 162 atoms): 672 to 685 s each on 60 vCPUs (AMD EPYC).", "r²SCAN+rVV10 single point in our DFT code, 2 runs (142 to 162 atoms): 230 to 293 s each on 60 vCPUs (AMD EPYC).", "r²SCAN+rVV10 single points on the whole and its two parts in our DFT code, 2 runs (142 to 162 atoms): 282 to 479 s each on 60 vCPUs (AMD EPYC, Intel Xeon)."]}